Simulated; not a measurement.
{"formula": "TlMnAsI6", "space_group": "P312", "property": "orbital make-up of the electronic states", "method": {"name": "r²SCAN+U+rVV10 (U = 1.7 eV on Mn), with Löwdin's projections of the states", "program": "our DFT code", "known_error": "In our tests on eleven compounds of Cr to Ni, VASP's U, which acts on other orbitals than our DFT code's, gave the d states 1 to 9 points more of the valence edge, in one made the lowest empty state another band's, and moved the d states' centre up by up to 0.4 eV and the anion's p down by up to 0.6 in the five where those were compared, while another choice of orbitals often changes a share by 10 to 60% of itself."}, "notes": ["Our DFT code projects the states on free atoms' orbitals, made orthogonal by Löwdin's method, and our own script averages over energy, so counts and shares are approximate.", "A shell's centre is the mean energy of the middle 80% of its filled states, over all its element's atoms, and its marks are the means around their 10% and 90% points. Its count includes its share of the bonds, so a formally empty shell has one too.", "Energies are from the valence-band top, and states are counted down to −12 eV, or −17 for Tl 6s, Tl 6p, As 4s, As 4p and I 5p. A shell may have gaps between its marks, so its centre is a mean and needn't be a level. Weight in a distant band can pull a mark far out, and the centre too.", "The U lowers the filled states of the shell that it acts on and raises the empty ones, so these figures depend on its size.", "The shares of the highest filled and the lowest empty state are means over any states that are degenerate with them. Those within 0.3 eV can differ, since a flatter band nearby can outweigh that state.", "The rest of the states lies in shells that aren't named, such as most elements' outer s, or in no orbital, as between the atoms. Most metals' empty p shells aren't projected on, so their neighbours' counts and shares take in part of that weight.", "These states are calculated without spin–orbit coupling, which would split I 5p and Tl 6p.", "The remaining notes are on the crystal's structure and ground state.", "In our tests on five chlorides and bromides, the gap in r²SCAN with a U was up to 1.5 eV too narrow.", "With spin–orbit coupling a gap in r²SCAN+U+rVV10 is usually too narrow, so it needn't be nearer the real one than the gap without.", "r²SCAN+U+rVV10 can choose the wrong magnetic order, or give one to a crystal that really has none."], "caution": "The crystal's structure or ground state is in some doubt; see the notes after the results.", "values": {"filled_shells": {"Tl 6s": {"electrons_per_atom": 2.0, "centre_eV": -4.18, "lower_mark_eV": -5.3, "upper_mark_eV": -0.6}, "Tl 6p": {"electrons_per_atom": 1.0, "centre_eV": null, "lower_mark_eV": null, "upper_mark_eV": -1.1}, "Mn 3d": {"electrons_per_atom": 5.3, "centre_eV": -3.9, "lower_mark_eV": -4.4, "upper_mark_eV": -1.9}, "As 4s": {"electrons_per_atom": 2.0, "centre_eV": -10.33, "lower_mark_eV": -13.4, "upper_mark_eV": -2.7}, "As 4p": {"electrons_per_atom": 2.7, "centre_eV": null, "lower_mark_eV": null, "upper_mark_eV": -2.5}, "I 5p": {"electrons_per_atom": 5.3, "centre_eV": -1.83, "lower_mark_eV": -4.0, "upper_mark_eV": -0.6}}, "shares_within_0.3_eV_of_the_valence_band_top_percent": {"I 5p": 78, "Tl 6s": 11, "Mn 3d": 7, "As 4s": 1, "Tl 6p": 1, "As 4p": 1, "the rest": 1}, "shares_within_0.3_eV_of_the_conduction_band_bottom_percent": {"As 4p": 46, "I 5p": 30, "Tl 6p": 13, "Mn 3d": 1, "the rest": 9}, "shares_of_the_highest_filled_state_percent": {"I 5p": 78, "Tl 6s": 12, "Mn 3d": 7, "As 4s": 1, "As 4p": 1, "the rest": 1}, "shares_of_the_lowest_empty_state_percent": {"As 4p": 47, "I 5p": 27, "Tl 6p": 14, "Mn 3d": 1, "the rest": 11}}, "structure": {"cell": {"a": 7.412, "c": 7.409}, "sites": [["Tl", "1a", 0, 0, 0], ["Mn", "1d", "1/3", "2/3", 0.5], ["As", "1f", "2/3", "1/3", 0.5], ["I", "6l", -0.003, 0.366, 0.7255]], "relaxed_in": "r²SCAN+U+rVV10 (U = 1.7 eV on Mn)", "starting_structure": "a calculated one from the Alexandria database"}, "ground_state": {"method": "r²SCAN+U+rVV10", "program": "our DFT code", "energy_above_hull_meV_per_atom": 47, "magnetic_order": "antiferromagnetic"}, "notes_on_the_results": {"notes": ["Part of Tl 6p lies far down, among the s bands, which pull its lower mark down to −12.4 eV, and can pull its centre too, which comes out at −4.14 eV, so neither is given as a value.", "Part of As 4p lies far down, among the s bands, which pull its lower mark down to −9.9 eV, and can pull its centre too, which comes out at −4.20 eV, so neither is given as a value.", "The remaining notes are on the crystal's structure and ground state.", "The spins lie 7.4 Å or more apart and hardly couple, so they would be paramagnetic at all but the lowest temperatures.", "The ground state's band edges weren't searched for again with spin–orbit coupling, so its gap with that may be too wide."]}, "run_times": {"this_property": ["Our DFT code, r²SCAN+U+rVV10 single point with density of states (18 atoms, 48 k-points, 320-point k-mesh for the density of states, spin-polarised): 5.7 min on 16 vCPUs (Intel Xeon)."]}}